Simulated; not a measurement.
{"material": "amorphous SiO₂/largely crystalline HfO₂ with an oxide layer of 75% Ta and 25% Sn", "family": "dipole layers between amorphous silica and largely crystalline hafnia", "design": {"dopant": "Ta", "codopant": "Sn", "share": 25}, "added_cations_1e14_per_cm2": {"Sn": 1.81, "Ta": 5.44}, "method": "Learned potentials made this structure. NEP89 quenched the two films, and PET-MAD relaxed them, and then, with every mass set to 25 u, melted the middle of the stack at 5000 K, held it at 3200 K for 4.5 ps, cooled it to 1400 K in 9 ps and then to 100 K, and relaxed it. r²SCAN at 500 eV (PAW, Γ point, dipole correction) then relaxed it for up to 12 steps, towards 0.12 eV/Å. Atoms tagged 0 stayed where the potentials put them, and those tagged 2 moved as one body. The undoped stacks' and crystalline oxides' values were calculated beforehand in the DFT code, with the same PAW files. A threshold shift is the vacuum step of a blank, which is the same stack with a layer of HfO₂, less this stack's.", "check_against_measurements": "This method missed its check: for six elements, differences between mean shifts were 0.32 V off, where 0.25 was allowed and predicting no change gives 0.44. That supports a large change's direction, and not its size. The other quantities are unchecked. No measured shift was compared for Sn.", "limits": "There is no silicon channel, gate metal or fixed charge, and the layer was put at the interface by hand. The potentials have no explicit long-range electrostatics. PET-MAD's energies favour large dipoles more than r²SCAN's do, so it probably exaggerates differences between layers. The slab's free faces can set its gap. The melt's height is fixed by an assumed volume for each oxide, which the added thickness mostly repeats.", "note": "This is one small glass. Its step scatters from glass to glass by 0.6 to 1.2 V, depending on the layer, so only the mean of many is a prediction. A state's shares are as the DFT code divides it among the atoms, and another division would give other shares.", "zero_of_the_shifts": "The blank only adds HfO₂ to HfO₂, which should shift nothing, yet its vacuum step lies 0.26 ± 0.05 V from that of the stack with no layer, for an unknown cause. So the zero of these shifts is unsure by about that much, and those from the blank were mostly more negative than the measured ones. This layer's mean shift is negative from the blank and positive from the stack with no layer, so the calculation doesn't show which way it moves a threshold.", "threshold_shift_of_all_cells_V": {"mean": -0.155, "standard_error": 0.073, "cells": 118, "mean_from_the_stack_with_no_layer": 0.145}, "r2SCAN": {"vacuum_step_hafnia_less_silica_eV": -2.474, "slab_gap_eV": 3.316, "highest_filled_state_shares": {"O": 0.95, "Si": 0.04, "Hf": 0.0, "Ta": 0.02, "Sn": 0.0}, "lowest_empty_state_shares": {"O": 0.42, "Si": 0.01, "Hf": 0.04, "Ta": 0.36, "Sn": 0.17}, "threshold_shift_V": 1.447, "largest_force_left_eV_per_angstrom": 0.079, "dopants": {"Sn": {"effective_coordination_number": 4.77, "oxygen_bond_angstrom": 2.025, "share_of_its_oxygens_on_Si": 0.4, "share_of_its_oxygens_on_Hf": 0.3}, "Ta": {"effective_coordination_number": 4.73, "oxygen_bond_angstrom": 1.921, "share_of_its_oxygens_on_Si": 0.2, "share_of_its_oxygens_on_Hf": 0.48}}, "Si_O_Si_bridges": 44, "oxygens_on_one_Si": 9, "O_O_bonds": 0}, "structure_from_the_learned_potentials": {"cell_angstrom": [10.5, 10.5, 30.0], "elements": "O Si O Si O O O O O O Si O Si O O O O Si O Si O O O Si O O Si O O O O Si Si Si O O Si O Si O O O O O O O Si Si Si O Si O Si Si O Si O O O O Si O Si Si O O O O O O Si O O Hf O O O O O O O Hf O O Hf O O Hf Hf Hf Hf O O O O O Hf O O O O O Hf O Hf Hf Hf O Hf O Hf Hf O O O Hf O Hf Hf O O O O Hf O O O O O O Hf O O Hf O O Hf O O Hf Hf O O O O O O O O O O O Ta O Ta O O O O O Sn Sn Ta O Ta Ta Ta O O O O", "tags": "100011000101101101011011100110011111000111001110001001111000010000000100112112122211122211122211212112212121122112112112212212222112221121122211111111111111111111111111111", "positions_angstrom": [[0.938, 3.894, 9.885], [8.499, 0.38, 6.62], [6.005, 5.307, 8.212], [9.253, 5.872, 7.155], [6.135, 1.878, 12.158], [6.802, 3.741, 10.305], [2.183, 1.842, 8.401], [8.112, 10.235, 8.063], [0.698, 2.908, 6.48], [6.133, 9.004, 9.462], [9.8, 2.844, 7.327], [9.263, 5.268, 10.51], [1.008, 2.292, 9.449], [5.594, 0.103, 7.594], [2.731, 3.401, 11.989], [8.53, 1.003, 12.385], [1.512, 9.627, 8.069], [6.377, 8.374, 10.93], [10.091, 1.973, 8.664], [9.024, 6.839, 10.095], [4.285, 3.836, 9.818], [7.318, 10.379, 5.608], [6.965, 0.894, 9.998], [3.82, 4.357, 11.281], [6.783, 9.62, 11.919], [7.854, 5.862, 6.323], [1.434, 7.113, 6.306], [10.166, 7.751, 10.835], [2.915, 8.31, 9.988], [1.994, 0.681, 6.04], [9.397, 4.352, 7.694], [0.657, 7.518, 12.185], [1.435, 2.454, 12.159], [4.201, 4.981, 15.939], [6.314, 5.176, 19.213], [9.77, 2.274, 15.233], [5.011, 2.874, 6.405], [5.503, 6.865, 6.105], [4.252, 7.87, 6.113], [7.569, 7.288, 10.717], [2.321, 7.726, 12.375], [1.261, 1.507, 10.84], [9.069, 6.907, 8.418], [4.816, 9.271, 5.397], [0.821, 5.847, 11.929], [3.363, 5.851, 10.964], [6.454, 3.481, 11.9], [2.5, 8.381, 8.461], [2.096, 2.129, 6.796], [8.59, 2.023, 6.598], [3.426, 7.427, 11.25], [5.71, 4.23, 5.824], [5.738, 3.947, 9.088], [0.128, 4.65, 11.137], [7.669, 3.835, 12.923], [7.122, 0.681, 11.61], [0.076, 3.392, 12.241], [1.685, 7.072, 7.925], [0.053, 6.23, 6.187], [9.991, 10.393, 6.314], [1.025, 9.971, 6.539], [5.133, 4.34, 12.249], [6.66, 10.376, 8.775], [6.28, 5.552, 6.611], [3.852, 8.416, 7.579], [5.303, 1.534, 5.523], [3.381, 3.003, 6.371], [5.571, 2.79, 7.95], [1.128, 8.597, 5.711], [2.16, 9.068, 14.905], [5.718, 0.02, 5.97], [2.946, 6.941, 5.62], [7.709, 3.274, 16.978], [4.837, 9.253, 18.746], [6.429, 9.256, 22.783], [8.165, 2.764, 20.505], [4.769, 1.444, 16.733], [6.427, 4.009, 22.785], [9.975, 5.144, 19.053], [8.18, 3.683, 24.596], [8.179, 8.934, 24.596], [4.677, 5.123, 23.078], [1.574, 1.492, 13.457], [9.76, 8.232, 19.341], [9.833, 1.531, 20.435], [9.928, 9.257, 22.78], [1.186, 1.241, 24.543], [8.178, 10.372, 23.07], [1.151, 3.964, 19.127], [3.001, 1.297, 20.453], [8.075, 4.145, 18.757], [9.931, 1.282, 22.589], [4.68, 1.241, 24.542], [2.925, 4.01, 22.785], [3.764, 9.112, 16.989], [4.826, 0.064, 20.82], [4.68, 10.371, 23.071], [8.01, 5.807, 17.46], [1.176, 3.681, 24.603], [7.044, 8.363, 19.714], [1.138, 0.112, 20.98], [6.428, 6.533, 22.593], [2.928, 7.787, 24.175], [8.178, 5.795, 20.911], [2.928, 2.534, 24.17], [4.616, 4.016, 19.35], [9.929, 2.536, 24.171], [6.244, 2.661, 18.803], [8.326, 9.526, 18.614], [1.174, 8.934, 24.597], [1.178, 5.122, 23.078], [10.02, 6.578, 20.486], [2.946, 10.225, 19.153], [2.931, 1.287, 22.583], [8.227, 0.173, 20.722], [2.84, 6.632, 20.442], [4.674, 3.681, 24.599], [6.315, 6.714, 20.494], [1.125, 9.261, 19.442], [9.931, 4.006, 22.784], [8.171, 1.244, 24.54], [1.148, 5.323, 20.95], [1.184, 6.494, 24.547], [1.177, 10.373, 23.07], [5.761, 7.78, 17.551], [2.933, 6.537, 22.591], [2.927, 9.261, 22.788], [9.928, 6.533, 22.593], [8.18, 6.493, 24.549], [1.259, 7.862, 20.877], [6.427, 1.421, 20.439], [6.426, 1.284, 22.584], [4.68, 8.931, 24.596], [6.429, 7.785, 24.175], [4.661, 2.582, 20.791], [1.156, 3.284, 17.144], [9.929, 7.789, 24.172], [4.572, 5.407, 20.986], [4.481, 7.801, 20.112], [6.426, 2.536, 24.168], [8.18, 5.123, 23.076], [4.678, 6.49, 24.553], [3.034, 2.531, 18.788], [6.911, 1.572, 15.097], [0.444, 7.675, 16.404], [10.276, 0.206, 18.731], [6.4, 0.146, 18.548], [2.835, 5.129, 19.094], [5.636, 5.654, 15.566], [0.666, 9.434, 12.463], [3.191, 6.299, 16.048], [9.853, 9.95, 14.902], [1.03, 10.243, 14.002], [4.993, 7.778, 11.537], [2.441, 7.93, 16.513], [10.353, 7.48, 13.669], [9.822, 2.687, 18.62], [4.442, 4.184, 17.329], [2.121, 7.717, 18.446], [1.152, 2.569, 20.548], [3.04, 2.451, 16.68], [8.309, 2.256, 13.901], [9.523, 8.086, 15.257], [8.453, 0.754, 17.228], [10.294, 1.708, 16.944], [6.908, 6.816, 16.453], [6.669, 1.687, 16.969], [8.292, 8.513, 16.872], [3.43, 3.771, 15.157], [7.919, 7.142, 14.838], [1.45, 0.926, 16.414]]}, "structure_after_r2SCAN": {"cell_angstrom": [10.5, 10.5, 30.0], "elements": "O Si O Si O O O O O O Si O Si O O O O Si O Si O O O Si O O Si O O O O Si Si Si O O Si O Si O O O O O O O Si Si Si O Si O Si Si O Si O O O O Si O Si Si O O O O O O Si O O Hf O O O O O O O Hf O O Hf O O Hf Hf Hf Hf O O O O O Hf O O O O O Hf O Hf Hf Hf O Hf O Hf Hf O O O Hf O Hf Hf O O O O Hf O O O O O O Hf O O Hf O O Hf O O Hf Hf O O O O O O O O O O O Ta O Ta O O O O O Sn Sn Ta O Ta Ta Ta O O O O", "tags": "100011000101101101011011100110011111000111001110001001111000010000000100112112122211122211122211212112212121122112112112212212222112221121122211111111111111111111111111111", "positions_angstrom": [[0.93, 3.902, 9.861], [8.499, 0.38, 6.62], [6.005, 5.307, 8.212], [9.253, 5.872, 7.155], [6.131, 1.931, 12.136], [6.808, 3.784, 10.3], [2.183, 1.842, 8.401], [8.112, 10.235, 8.063], [0.698, 2.908, 6.48], [6.152, 9.002, 9.461], [9.8, 2.844, 7.327], [9.256, 5.291, 10.524], [1.007, 2.297, 9.434], [5.594, 0.103, 7.594], [2.719, 3.448, 11.957], [8.536, 1.052, 12.25], [1.512, 9.627, 8.069], [6.394, 8.397, 10.934], [10.091, 1.973, 8.664], [9.035, 6.854, 10.08], [4.289, 3.825, 9.817], [7.318, 10.379, 5.608], [6.902, 0.941, 9.959], [3.81, 4.392, 11.25], [6.755, 9.674, 11.902], [7.854, 5.862, 6.323], [1.434, 7.113, 6.306], [10.22, 7.76, 10.756], [2.932, 8.347, 9.984], [1.994, 0.681, 6.04], [9.397, 4.352, 7.694], [0.683, 7.517, 12.105], [1.44, 2.487, 12.136], [4.094, 4.92, 15.63], [6.199, 5.176, 18.886], [9.716, 2.242, 15.064], [5.011, 2.874, 6.405], [5.503, 6.865, 6.105], [4.252, 7.87, 6.113], [7.61, 7.335, 10.745], [2.334, 7.729, 12.345], [1.265, 1.528, 10.832], [9.069, 6.907, 8.418], [4.816, 9.271, 5.397], [0.852, 5.847, 11.888], [3.375, 5.882, 10.898], [6.431, 3.541, 11.879], [2.5, 8.381, 8.461], [2.096, 2.129, 6.796], [8.59, 2.023, 6.598], [3.452, 7.448, 11.224], [5.71, 4.23, 5.824], [5.738, 3.947, 9.088], [0.128, 4.656, 11.109], [7.634, 3.904, 12.914], [7.093, 0.725, 11.552], [0.071, 3.41, 12.225], [1.685, 7.072, 7.925], [0.053, 6.23, 6.187], [9.991, 10.393, 6.314], [1.025, 9.971, 6.539], [5.112, 4.398, 12.234], [6.66, 10.376, 8.775], [6.28, 5.552, 6.611], [3.852, 8.416, 7.579], [5.303, 1.534, 5.523], [3.381, 3.003, 6.371], [5.571, 2.79, 7.95], [1.128, 8.597, 5.711], [2.114, 9.01, 14.741], [5.718, 0.02, 5.97], [2.946, 6.941, 5.62], [7.53, 3.255, 16.618], [4.742, 9.216, 18.505], [6.3, 9.271, 22.481], [8.05, 2.762, 20.208], [4.649, 1.383, 16.419], [6.297, 4.024, 22.482], [9.843, 5.147, 18.741], [8.05, 3.698, 24.293], [8.05, 8.949, 24.294], [4.548, 5.138, 22.776], [1.612, 1.526, 13.428], [9.612, 8.257, 19.127], [9.713, 1.543, 20.141], [9.798, 9.272, 22.477], [1.056, 1.256, 24.24], [8.048, 10.387, 22.767], [1.017, 3.969, 18.816], [2.883, 1.283, 20.147], [7.936, 4.139, 18.379], [9.802, 1.297, 22.286], [4.55, 1.256, 24.24], [2.796, 4.025, 22.483], [3.63, 9.025, 16.809], [4.712, 0.058, 20.538], [4.55, 10.386, 22.768], [7.9, 5.765, 17.084], [1.047, 3.696, 24.301], [6.844, 8.388, 19.428], [0.995, 0.115, 20.687], [6.299, 6.548, 22.291], [2.798, 7.802, 23.872], [8.047, 5.812, 20.616], [2.798, 2.549, 23.868], [4.507, 3.996, 19.047], [9.799, 2.551, 23.868], [6.142, 2.662, 18.512], [8.186, 9.532, 18.377], [1.044, 8.949, 24.295], [1.049, 5.136, 22.775], [9.888, 6.569, 20.189], [2.829, 10.178, 18.915], [2.801, 1.302, 22.28], [8.117, 0.17, 20.42], [2.704, 6.614, 20.131], [4.545, 3.696, 24.296], [6.18, 6.692, 20.191], [1.01, 9.224, 19.191], [9.802, 4.021, 22.482], [8.042, 1.259, 24.238], [1.015, 5.315, 20.642], [1.055, 6.508, 24.244], [1.048, 10.388, 22.767], [5.66, 7.747, 17.265], [2.803, 6.552, 22.288], [2.797, 9.276, 22.486], [9.798, 6.548, 22.291], [8.051, 6.508, 24.246], [1.13, 7.853, 20.635], [6.309, 1.428, 20.143], [6.297, 1.298, 22.282], [4.55, 8.945, 24.294], [6.3, 7.8, 23.872], [4.549, 2.577, 20.503], [1.08, 3.206, 16.885], [9.799, 7.804, 23.87], [4.457, 5.393, 20.678], [4.353, 7.772, 19.85], [6.297, 2.55, 23.866], [8.051, 5.138, 22.773], [4.549, 6.505, 24.25], [2.964, 2.478, 18.488], [6.862, 1.405, 14.849], [0.335, 7.669, 16.268], [10.215, 0.205, 18.424], [6.261, 0.15, 18.275], [2.719, 5.087, 18.801], [5.514, 5.622, 15.254], [0.686, 9.474, 12.389], [3.061, 6.209, 15.787], [9.809, 9.968, 14.796], [1.018, 10.277, 13.93], [5.012, 7.79, 11.54], [2.332, 7.841, 16.292], [10.312, 7.496, 13.542], [9.692, 2.694, 18.312], [4.34, 4.13, 17.022], [2.002, 7.632, 18.255], [1.031, 2.567, 20.223], [2.945, 2.396, 16.375], [8.258, 2.27, 13.769], [9.434, 8.111, 15.086], [8.331, 0.75, 17.039], [10.228, 1.613, 16.74], [6.774, 6.807, 16.121], [6.542, 1.633, 16.69], [8.184, 8.492, 16.665], [3.326, 3.71, 14.853], [7.79, 7.263, 14.555], [1.405, 0.863, 16.148]]}, "run_times": ["melt and quench of 2 cells with the learned potential PET-MAD, 64 runs (171 atoms): 2,475 to 5,397 s each on 4 vCPUs (AMD EPYC, Intel Xeon).", "r²SCAN relaxation, 128 runs (171 atoms): 139 to 2,448 s each on 16 vCPUs (AMD EPYC, Intel Xeon).", "HSE06 single point, 4 runs (171 atoms): 484 to 1,053 s each on 16 vCPUs (AMD EPYC, Intel Xeon)."]}